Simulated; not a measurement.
{"formula": "Ca2Sb", "space_group": "I4/mmm", "property": "point defect", "of": {"defect": "interstitial H"}, "method": {"name": "r²SCAN+rVV10 supercell at one k-point, searched from several starting structures in PBEsol, corrected for its size, and set against HSE06's band edges", "program": "VASP 6.6.1, with our DFT code for the band edges and the permittivity, and pydefect 0.10.1 for the correction", "known_error": "Hydrogen's levels were 0.07 eV from measured ones on average in eight semiconductors; formation energies were 0.5 eV off for Schottky and Frenkel pairs, nearly all in halides, and a like calculation of neutral oxygen vacancies was 0.8 eV off; those tests had no host whose gap r²SCAN closes."}, "notes": ["Charges from +1 to −1 were calculated, in a supercell of 48 atoms whose images lie 9.5 Å apart. There, at one mean-value k-point, away from Γ, VASP relaxed twelve defect structures with PBEsol, and then, with r²SCAN+rVV10, the best at each charge that the defect held. A relaxation stops, often at its first step in the second functional, once it is predicted to gain under 4 meV more in the first or 8 meV in the second, and that gain is counted. One that runs out of steps may have up to 50 meV left. The size correction (after Kumagai and Oba) uses a static permittivity of 17 to 20 by axis, from our DFT code's perturbation theory with r²SCAN. That functional gives this crystal a direct gap of only 0.19 eV, so the permittivity is a rough one, from a coarse k-mesh that avoids the points of high symmetry.", "Only its likeliest places were calculated, so a lower one may have been missed. Only the nearest neighbours are listed, so longer bonds may be left out."], "caution": "Some of these results are doubtful; see the notes after them.", "structure": {"cell": {"a": 4.74, "c": 16.645}, "sites": [["Ca", "4c", 0, 0.5, 0], ["Ca", "4e", 0, 0, 0.1752], ["Sb", "4e", 0, 0, 0.3644]], "relaxed_in": "r²SCAN+rVV10", "starting_structure": "a calculated one from the Materials Project"}, "values": {"host_band_gap_eV": 0.43, "stable_charges": [1, 0], "further_charges_may_be_stable": true, "transition_levels": [{"charges": "+1/0", "above_valence_band_eV": null, "below_conduction_band_eV": null}], "formation_energy_with_fermi_level_at_valence_band_top_eV": {"+1": -0.01, "0": null}, "formation_energy_with_fermi_level_in_mid_gap_eV": 0.2, "growth_for_these_energies": {"favours_the_defect": "most", "chemical_potentials_from_elements_at_0_K_eV": {"H": -1.32}, "in_equilibrium_with": ["elemental Ca", "solid Ca₅Sb₃H from our own calculations"]}}, "ground_state": {"method": "r²SCAN+rVV10", "program": "our DFT code", "energy_above_hull_meV_per_atom": 0, "magnetic_order": "none"}, "notes_on_the_results": {"notes": ["Aligned by the mean electrostatic potential, HSE06's valence-band top lies 0.19 eV below r²SCAN+rVV10's, and its conduction-band bottom 0.17 eV above r²SCAN+rVV10's, whose gap is 0.08 eV with the supercell's settings. Spin–orbit coupling is left out, and may narrow that gap by up to a few tenths of an eV. Unless it is said below, a deep level stays put while those edges move, so its depth changes by that edge's shift.", "The level (+1/0) isn't settled: at a charge of 0, not every starting structure settled in the search for a distortion that traps its electron. It isn't known whether the defect can turn negative.", "At a charge of +1, it has 5 Ca at 2.42 to 2.75 Å.", "At a charge of −1 it or the atoms near it can rearrange, but the best such structure that was found misses being stable by 0.05 eV where it comes nearest: it has 5 Ca at 2.39 to 2.43 Å.", "From H₂ gas at 1000 K and 1 bar, whatever else that would form, H⁺ costs −0.62 eV with the Fermi level at the valence-band top.", "These further numbers aren't settled. A state at a charge of 0 isn't counted, since a carrier might trap itself more deeply. If it is counted, then by r²SCAN+rVV10's own states, at +1, 0 and −1, (+1/0) lies 0.17 eV above the valence-band top. The formation energy in mid-gap is then 0.16 eV, under the conditions of growth that favour the defect most.", "These numbers aren't settled, and are only for information. With the Fermi level at the valence-band top, the formation energy came out at 0.39 eV or less at a charge of 0 and 0.87 eV at −1. A bound isn't a run's energy, but that of the next charge with a weakly bound carrier added.", "H₂ is taken as no richer than at 1000 K and 1 bar, and all else is at 0 K. With the Fermi level less than 0.01 eV above the valence-band top its energy is below zero, so it would form until it had pushed the Fermi level back.", "The remaining notes are on the crystal's structure and ground state.", "In r²SCAN+rVV10, a gap as narrow as this crystal's is often half the real one, or less."]}, "run_times": {"this_property": ["Our DFT code, r²SCAN single point, 2 runs (6 atoms): 4 s (75 k-points) and 7 s (243 k-points) on 4 vCPUs (AMD EPYC).", "Our DFT code, r²SCAN single point with band energies, 2 runs (6 atoms, 147 k-points): 8 s (bands at 10 k-points) and 9 s (bands at 67 k-points) on 4 vCPUs (AMD EPYC).", "Our DFT code, HSE06 single point with band energies, 2 runs (6 atoms, 72 k-points): 44 s (bands at 2 k-points) and 61 s (bands at 3 k-points) on 16 vCPUs (Intel Xeon).", "Our DFT code, r²SCAN single point with band energies (6 atoms, 147 k-points, bands at 4 k-points): 11 s on 4 vCPUs (Intel Xeon).", "Our DFT code, r²SCAN DFPT permittivity and Born charges with their ground state (6 atoms, 75 k-points): 7.8 min on 4 vCPUs (Intel Xeon).", "Our DFT code, r²SCAN DFPT Γ-point phonons with their ground state (6 atoms, 75 k-points): 21 min on 4 vCPUs (Intel Xeon).", "pydefect, finite-size charge corrections, 12 runs: 2 to 3 s each on 4 vCPUs (AMD EPYC), summing to 33 s.", "Its runs, timed or not, include those on the perfect crystal, and any on an element, but not those behind its hull of competing phases."]}}